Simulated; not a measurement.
{"formula": "HfB2O5", "space_group": "P2_1/c", "property": "shifts of the vibrations at Γ with pressure", "method": {"name": "harmonic modes at Γ, from force constants by perturbation theory in r²SCAN, in cells with 2% less and more volume, with the shape and atoms relaxed", "program": "The DFT code, with our own scripts for the modes and their slopes", "known_error": "In our tests on 14 insulators without moments, half of 62 measured slopes, all under 10 cm⁻¹ per GPa, were met within 0.4, and nine in ten within 1.1."}, "notes": ["A Grüneisen parameter is −d ln ν/d ln V, and a slope is that times the frequency over the bulk modulus, both at zero pressure and 0 K.", "In our tests, two codes' Grüneisen parameters differed by up to 0.15 for lines above 170 cm⁻¹, and mostly by up to 0.4 for those from 90 to 150, and none under 90 was compared. For a line near 90 cm⁻¹ that pressure softens fast, they were −5.9 and −4.4.", "Polar modes are taken at their transverse frequencies.", "The cell's angles change too, so the axes' changes needn't add up to the volume's.", "The values leave out spin–orbit coupling.", "The remaining notes are on the crystal's structure and ground state.", "The gap in r²SCAN is typically 20 to 30% too narrow, by our tests."], "structure": {"cell": {"a": 4.384, "b": 6.906, "c": 8.97, "beta": 90.72}, "sites": [["Hf", "4e", 0.0012, 0.1123, 0.1707], ["B", "4e", 0.4643, 0.0869, 0.6664], ["B", "4e", 0.4727, 0.7293, 0.5764], ["O", "4e", 0.2132, 0.5903, 0.8206], ["O", "4e", 0.2315, 0.5971, 0.532], ["O", "4e", 0.3051, 0.1551, 0.8082], ["O", "4e", 0.3294, 0.6047, 0.1503], ["O", "4e", 0.3471, 0.2217, 0.5547]], "relaxed_in": "r²SCAN", "starting_structure": "a calculated one from the Materials Project"}, "values": {"highest_mode_slope_cm-1_per_GPa": 5.0, "highest_mode_gruneisen_parameter": 1.03, "least_gruneisen_parameter_of_modes_from_50_cm-1": 0.01, "modes": [{"frequency_cm-1": 114, "symmetry": "Ag", "allowed_in": "Raman", "gruneisen_parameter": 1.6, "slope_cm-1_per_GPa": 0.8, "kinetic_energy_and_motion": "Hf 91%"}, {"frequency_cm-1": 118, "symmetry": "Au", "allowed_in": "infrared", "gruneisen_parameter": 3.5, "slope_cm-1_per_GPa": 1.7, "kinetic_energy_and_motion": "Hf 92%"}, {"frequency_cm-1": 121, "symmetry": "Ag", "allowed_in": "Raman", "gruneisen_parameter": 2.5, "slope_cm-1_per_GPa": 1.3, "kinetic_energy_and_motion": "Hf 96%"}, {"frequency_cm-1": 124, "symmetry": "Bg", "allowed_in": "Raman", "gruneisen_parameter": 1.5, "slope_cm-1_per_GPa": 0.8, "kinetic_energy_and_motion": "Hf 91%"}, {"frequency_cm-1": 149, "symmetry": "Au", "allowed_in": "infrared", "gruneisen_parameter": 1.7, "slope_cm-1_per_GPa": 1.1, "kinetic_energy_and_motion": "Hf 94%"}, {"frequency_cm-1": 160, "symmetry": "Bu", "allowed_in": "infrared", "gruneisen_parameter": 1.6, "slope_cm-1_per_GPa": 1.1, "kinetic_energy_and_motion": "Hf 74%, O 20%"}, {"frequency_cm-1": 174, "symmetry": "Ag", "allowed_in": "Raman", "gruneisen_parameter": 0.64, "slope_cm-1_per_GPa": 0.5, "kinetic_energy_and_motion": "Hf 89%"}, {"frequency_cm-1": 179, "symmetry": "Bg", "allowed_in": "Raman", "gruneisen_parameter": 1.48, "slope_cm-1_per_GPa": 1.1, "kinetic_energy_and_motion": "Hf 89%"}, {"frequency_cm-1": 191, "symmetry": "Bg", "allowed_in": "Raman", "gruneisen_parameter": 1.87, "slope_cm-1_per_GPa": 1.5, "kinetic_energy_and_motion": "Hf 91%"}, {"frequency_cm-1": 228, "symmetry": "Ag", "allowed_in": "Raman", "gruneisen_parameter": 1.68, "slope_cm-1_per_GPa": 1.6, "kinetic_energy_and_motion": "O 82%"}, {"frequency_cm-1": 233, "symmetry": "Bg", "allowed_in": "Raman", "gruneisen_parameter": 0.01, "slope_cm-1_per_GPa": 0.0, "kinetic_energy_and_motion": "O 86%"}, {"frequency_cm-1": 238, "symmetry": "Bu", "allowed_in": "infrared", "gruneisen_parameter": 0.82, "slope_cm-1_per_GPa": 0.8, "kinetic_energy_and_motion": "O 62%, Hf 31%"}, {"frequency_cm-1": 241, "symmetry": "Au", "allowed_in": "infrared", "gruneisen_parameter": 2.02, "slope_cm-1_per_GPa": 2.0, "kinetic_energy_and_motion": "O 49%, Hf 38%"}, {"frequency_cm-1": 260, "symmetry": "Bu", "allowed_in": "infrared", "gruneisen_parameter": 1.99, "slope_cm-1_per_GPa": 2.2, "kinetic_energy_and_motion": "O 48%, Hf 38%"}, {"frequency_cm-1": 275, "symmetry": "Au", "allowed_in": "infrared", "gruneisen_parameter": 0.55, "slope_cm-1_per_GPa": 0.6, "kinetic_energy_and_motion": "O 89%"}, {"frequency_cm-1": 287, "symmetry": "Bg", "allowed_in": "Raman", "gruneisen_parameter": 1.0, "slope_cm-1_per_GPa": 1.2, "kinetic_energy_and_motion": "O 87%"}, {"frequency_cm-1": 293, "symmetry": "Bu", "allowed_in": "infrared", "gruneisen_parameter": 0.65, "slope_cm-1_per_GPa": 0.8, "kinetic_energy_and_motion": "O 82%"}, {"frequency_cm-1": 303, "symmetry": "Ag", "allowed_in": "Raman", "gruneisen_parameter": 1.66, "slope_cm-1_per_GPa": 2.1, "kinetic_energy_and_motion": "O 77%, B 16%"}, {"frequency_cm-1": 304, "symmetry": "Bg", "allowed_in": "Raman", "gruneisen_parameter": 1.46, "slope_cm-1_per_GPa": 1.9, "kinetic_energy_and_motion": "O 83%"}, {"frequency_cm-1": 306, "symmetry": "Bu", "allowed_in": "infrared", "gruneisen_parameter": 1.45, "slope_cm-1_per_GPa": 1.9, "kinetic_energy_and_motion": "O 81%"}, {"frequency_cm-1": 310, "symmetry": "Ag", "allowed_in": "Raman", "gruneisen_parameter": 0.71, "slope_cm-1_per_GPa": 0.9, "kinetic_energy_and_motion": "O 83%, B 17%"}, {"frequency_cm-1": 326, "symmetry": "Ag", "allowed_in": "Raman", "gruneisen_parameter": 0.31, "slope_cm-1_per_GPa": 0.4, "kinetic_energy_and_motion": "O 92%"}, {"frequency_cm-1": 330, "symmetry": "Au", "allowed_in": "infrared", "gruneisen_parameter": 0.57, "slope_cm-1_per_GPa": 0.8, "kinetic_energy_and_motion": "O 92%"}, {"frequency_cm-1": 344, "symmetry": "Au", "allowed_in": "infrared", "gruneisen_parameter": 1.03, "slope_cm-1_per_GPa": 1.5, "kinetic_energy_and_motion": "O 90%"}, {"frequency_cm-1": 351, "symmetry": "Ag", "allowed_in": "Raman", "gruneisen_parameter": 2.03, "slope_cm-1_per_GPa": 3.0, "kinetic_energy_and_motion": "O 84%"}, {"frequency_cm-1": 370, "symmetry": "Au", "allowed_in": "infrared", "gruneisen_parameter": 1.05, "slope_cm-1_per_GPa": 1.6, "kinetic_energy_and_motion": "O 85%"}, {"frequency_cm-1": 391, "symmetry": "Bg", "allowed_in": "Raman", "gruneisen_parameter": 0.92, "slope_cm-1_per_GPa": 1.5, "kinetic_energy_and_motion": "O 89%"}, {"frequency_cm-1": 396, "symmetry": "Bu", "allowed_in": "infrared", "gruneisen_parameter": 1.06, "slope_cm-1_per_GPa": 1.8, "kinetic_energy_and_motion": "O 95%"}, {"frequency_cm-1": 404, "symmetry": "Au", "allowed_in": "infrared", "gruneisen_parameter": 0.89, "slope_cm-1_per_GPa": 1.5, "kinetic_energy_and_motion": "O 93%"}, {"frequency_cm-1": 426, "symmetry": "Ag", "allowed_in": "Raman", "gruneisen_parameter": 0.82, "slope_cm-1_per_GPa": 1.5, "kinetic_energy_and_motion": "O 95%"}, {"frequency_cm-1": 426, "symmetry": "Bu", "allowed_in": "infrared", "gruneisen_parameter": 0.73, "slope_cm-1_per_GPa": 1.3, "kinetic_energy_and_motion": "O 97%"}, {"frequency_cm-1": 430, "symmetry": "Bg", "allowed_in": "Raman", "gruneisen_parameter": 1.17, "slope_cm-1_per_GPa": 2.1, "kinetic_energy_and_motion": "O 90%"}, {"frequency_cm-1": 450, "symmetry": "Ag", "allowed_in": "Raman", "gruneisen_parameter": 0.98, "slope_cm-1_per_GPa": 1.9, "kinetic_energy_and_motion": "O 92%"}, {"frequency_cm-1": 461, "symmetry": "Bg", "allowed_in": "Raman", "gruneisen_parameter": 1.27, "slope_cm-1_per_GPa": 2.5, "kinetic_energy_and_motion": "O 80%, B 19%"}, {"frequency_cm-1": 463, "symmetry": "Bu", "allowed_in": "infrared", "gruneisen_parameter": 1.14, "slope_cm-1_per_GPa": 2.2, "kinetic_energy_and_motion": "O 95%"}, {"frequency_cm-1": 465, "symmetry": "Au", "allowed_in": "infrared", "gruneisen_parameter": 1.06, "slope_cm-1_per_GPa": 2.1, "kinetic_energy_and_motion": "O 96%"}, {"frequency_cm-1": 480, "symmetry": "Ag", "allowed_in": "Raman", "gruneisen_parameter": 0.6, "slope_cm-1_per_GPa": 1.2, "kinetic_energy_and_motion": "O 87%"}, {"frequency_cm-1": 485, "symmetry": "Bg", "allowed_in": "Raman", "gruneisen_parameter": 1.18, "slope_cm-1_per_GPa": 2.4, "kinetic_energy_and_motion": "O 82%, B 17%"}, {"frequency_cm-1": 499, "symmetry": "Au", "allowed_in": "infrared", "gruneisen_parameter": 0.92, "slope_cm-1_per_GPa": 1.9, "kinetic_energy_and_motion": "O 84%, B 16%"}, {"frequency_cm-1": 518, "symmetry": "Bg", "allowed_in": "Raman", "gruneisen_parameter": 1.07, "slope_cm-1_per_GPa": 2.3, "kinetic_energy_and_motion": "O 87%"}, {"frequency_cm-1": 529, "symmetry": "Ag", "allowed_in": "Raman", "gruneisen_parameter": 1.05, "slope_cm-1_per_GPa": 2.3, "kinetic_energy_and_motion": "O 85%, B 15%"}, {"frequency_cm-1": 534, "symmetry": "Bg", "allowed_in": "Raman", "gruneisen_parameter": 0.73, "slope_cm-1_per_GPa": 1.6, "kinetic_energy_and_motion": "O 85%"}, {"frequency_cm-1": 546, "symmetry": "Au", "allowed_in": "infrared", "gruneisen_parameter": 0.78, "slope_cm-1_per_GPa": 1.8, "kinetic_energy_and_motion": "O 80%, B 18%"}, {"frequency_cm-1": 558, "symmetry": "Bu", "allowed_in": "infrared", "gruneisen_parameter": 0.46, "slope_cm-1_per_GPa": 1.1, "kinetic_energy_and_motion": "O 81%, B 17%"}, {"frequency_cm-1": 580, "symmetry": "Ag", "allowed_in": "Raman", "gruneisen_parameter": 0.54, "slope_cm-1_per_GPa": 1.3, "kinetic_energy_and_motion": "O 91%"}, {"frequency_cm-1": 580, "symmetry": "Bu", "allowed_in": "infrared", "gruneisen_parameter": 0.67, "slope_cm-1_per_GPa": 1.6, "kinetic_energy_and_motion": "O 82%, B 18%"}, {"frequency_cm-1": 592, "symmetry": "Bg", "allowed_in": "Raman", "gruneisen_parameter": 0.49, "slope_cm-1_per_GPa": 1.2, "kinetic_energy_and_motion": "O 72%, B 27%"}, {"frequency_cm-1": 613, "symmetry": "Bu", "allowed_in": "infrared", "gruneisen_parameter": 0.69, "slope_cm-1_per_GPa": 1.8, "kinetic_energy_and_motion": "O 86%"}, {"frequency_cm-1": 626, "symmetry": "Au", "allowed_in": "infrared", "gruneisen_parameter": 0.72, "slope_cm-1_per_GPa": 1.9, "kinetic_energy_and_motion": "O 86%"}, {"frequency_cm-1": 646, "symmetry": "Ag", "allowed_in": "Raman", "gruneisen_parameter": 0.89, "slope_cm-1_per_GPa": 2.4, "kinetic_energy_and_motion": "O 88%"}, {"frequency_cm-1": 654, "symmetry": "Bu", "allowed_in": "infrared", "gruneisen_parameter": 0.54, "slope_cm-1_per_GPa": 1.5, "kinetic_energy_and_motion": "O 83%, B 17%"}, {"frequency_cm-1": 661, "symmetry": "Bg", "allowed_in": "Raman", "gruneisen_parameter": 0.77, "slope_cm-1_per_GPa": 2.1, "kinetic_energy_and_motion": "O 95%"}, {"frequency_cm-1": 661, "symmetry": "Bu", "allowed_in": "infrared", "gruneisen_parameter": 0.65, "slope_cm-1_per_GPa": 1.8, "kinetic_energy_and_motion": "O 73%, B 26%"}, {"frequency_cm-1": 673, "symmetry": "Au", "allowed_in": "infrared", "gruneisen_parameter": 0.9, "slope_cm-1_per_GPa": 2.6, "kinetic_energy_and_motion": "O 91%"}, {"frequency_cm-1": 679, "symmetry": "Au", "allowed_in": "infrared", "gruneisen_parameter": 0.63, "slope_cm-1_per_GPa": 1.8, "kinetic_energy_and_motion": "O 88%"}, {"frequency_cm-1": 701, "symmetry": "Bu", "allowed_in": "infrared", "gruneisen_parameter": 1.05, "slope_cm-1_per_GPa": 3.1, "kinetic_energy_and_motion": "O 91%"}, {"frequency_cm-1": 705, "symmetry": "Ag", "allowed_in": "Raman", "gruneisen_parameter": 0.48, "slope_cm-1_per_GPa": 1.4, "kinetic_energy_and_motion": "O 75%, B 24%"}, {"frequency_cm-1": 711, "symmetry": "Bg", "allowed_in": "Raman", "gruneisen_parameter": 0.62, "slope_cm-1_per_GPa": 1.9, "kinetic_energy_and_motion": "O 77%, B 23%"}, {"frequency_cm-1": 728, "symmetry": "Bg", "allowed_in": "Raman", "gruneisen_parameter": 0.64, "slope_cm-1_per_GPa": 1.9, "kinetic_energy_and_motion": "O 74%, B 25%"}, {"frequency_cm-1": 742, "symmetry": "Ag", "allowed_in": "Raman", "gruneisen_parameter": 0.77, "slope_cm-1_per_GPa": 2.4, "kinetic_energy_and_motion": "O 75%, B 25%"}, {"frequency_cm-1": 754, "symmetry": "Au", "allowed_in": "infrared", "gruneisen_parameter": 0.84, "slope_cm-1_per_GPa": 2.7, "kinetic_energy_and_motion": "O 84%, B 16%"}, {"frequency_cm-1": 776, "symmetry": "Ag", "allowed_in": "Raman", "gruneisen_parameter": 1.22, "slope_cm-1_per_GPa": 4.0, "kinetic_energy_and_motion": "O 57%, B 43%; stretches B–O"}, {"frequency_cm-1": 800, "symmetry": "Bg", "allowed_in": "Raman", "gruneisen_parameter": 0.75, "slope_cm-1_per_GPa": 2.5, "kinetic_energy_and_motion": "O 73%, B 27%"}, {"frequency_cm-1": 802, "symmetry": "Au", "allowed_in": "infrared", "gruneisen_parameter": 0.63, "slope_cm-1_per_GPa": 2.1, "kinetic_energy_and_motion": "O 58%, B 42%; stretches B–O"}, {"frequency_cm-1": 806, "symmetry": "Bu", "allowed_in": "infrared", "gruneisen_parameter": 1.08, "slope_cm-1_per_GPa": 3.6, "kinetic_energy_and_motion": "O 56%, B 44%; stretches B–O"}, {"frequency_cm-1": 827, "symmetry": "Bg", "allowed_in": "Raman", "gruneisen_parameter": 0.96, "slope_cm-1_per_GPa": 3.3, "kinetic_energy_and_motion": "O 84%, B 16%"}, {"frequency_cm-1": 827, "symmetry": "Bu", "allowed_in": "infrared", "gruneisen_parameter": 1.15, "slope_cm-1_per_GPa": 4.0, "kinetic_energy_and_motion": "O 75%, B 25%"}, {"frequency_cm-1": 829, "symmetry": "Au", "allowed_in": "infrared", "gruneisen_parameter": 1.09, "slope_cm-1_per_GPa": 3.8, "kinetic_energy_and_motion": "O 66%, B 34%; stretches B–O"}, {"frequency_cm-1": 842, "symmetry": "Ag", "allowed_in": "Raman", "gruneisen_parameter": 1.01, "slope_cm-1_per_GPa": 3.6, "kinetic_energy_and_motion": "O 81%, B 19%"}, {"frequency_cm-1": 877, "symmetry": "Au", "allowed_in": "infrared", "gruneisen_parameter": 1.1, "slope_cm-1_per_GPa": 4.1, "kinetic_energy_and_motion": "O 68%, B 32%; stretches B–O"}, {"frequency_cm-1": 881, "symmetry": "Bu", "allowed_in": "infrared", "gruneisen_parameter": 0.85, "slope_cm-1_per_GPa": 3.2, "kinetic_energy_and_motion": "O 71%, B 29%"}, {"frequency_cm-1": 920, "symmetry": "Au", "allowed_in": "infrared", "gruneisen_parameter": 0.88, "slope_cm-1_per_GPa": 3.4, "kinetic_energy_and_motion": "B 81%, O 19%; stretches B–O"}, {"frequency_cm-1": 922, "symmetry": "Bg", "allowed_in": "Raman", "gruneisen_parameter": 1.28, "slope_cm-1_per_GPa": 5.0, "kinetic_energy_and_motion": "B 60%, O 39%; stretches B–O"}, {"frequency_cm-1": 937, "symmetry": "Ag", "allowed_in": "Raman", "gruneisen_parameter": 1.14, "slope_cm-1_per_GPa": 4.5, "kinetic_energy_and_motion": "B 65%, O 35%; stretches B–O"}, {"frequency_cm-1": 945, "symmetry": "Bu", "allowed_in": "infrared", "gruneisen_parameter": 1.34, "slope_cm-1_per_GPa": 5.3, "kinetic_energy_and_motion": "B 75%, O 25%; stretches B–O"}, {"frequency_cm-1": 957, "symmetry": "Ag", "allowed_in": "Raman", "gruneisen_parameter": 1.44, "slope_cm-1_per_GPa": 5.8, "kinetic_energy_and_motion": "O 52%, B 48%; stretches B–O"}, {"frequency_cm-1": 961, "symmetry": "Bg", "allowed_in": "Raman", "gruneisen_parameter": 1.58, "slope_cm-1_per_GPa": 6.4, "kinetic_energy_and_motion": "O 50%, B 50%; stretches B–O"}, {"frequency_cm-1": 961, "symmetry": "Au", "allowed_in": "infrared", "gruneisen_parameter": 1.28, "slope_cm-1_per_GPa": 5.2, "kinetic_energy_and_motion": "B 69%, O 31%; stretches B–O"}, {"frequency_cm-1": 993, "symmetry": "Bu", "allowed_in": "infrared", "gruneisen_parameter": 0.93, "slope_cm-1_per_GPa": 3.9, "kinetic_energy_and_motion": "B 76%, O 24%; stretches B–O"}, {"frequency_cm-1": 1002, "symmetry": "Ag", "allowed_in": "Raman", "gruneisen_parameter": 0.77, "slope_cm-1_per_GPa": 3.3, "kinetic_energy_and_motion": "O 50%, B 50%; stretches B–O"}, {"frequency_cm-1": 1033, "symmetry": "Bg", "allowed_in": "Raman", "gruneisen_parameter": 0.91, "slope_cm-1_per_GPa": 4.0, "kinetic_energy_and_motion": "B 62%, O 38%; stretches B–O"}, {"frequency_cm-1": 1038, "symmetry": "Bu", "allowed_in": "infrared", "gruneisen_parameter": 1.21, "slope_cm-1_per_GPa": 5.3, "kinetic_energy_and_motion": "O 64%, B 36%; stretches B–O"}, {"frequency_cm-1": 1040, "symmetry": "Ag", "allowed_in": "Raman", "gruneisen_parameter": 1.03, "slope_cm-1_per_GPa": 4.5, "kinetic_energy_and_motion": "B 66%, O 34%; stretches B–O"}, {"frequency_cm-1": 1050, "symmetry": "Ag", "allowed_in": "Raman", "gruneisen_parameter": 1.09, "slope_cm-1_per_GPa": 4.8, "kinetic_energy_and_motion": "B 63%, O 37%; stretches B–O"}, {"frequency_cm-1": 1061, "symmetry": "Bg", "allowed_in": "Raman", "gruneisen_parameter": 0.91, "slope_cm-1_per_GPa": 4.1, "kinetic_energy_and_motion": "B 62%, O 38%; stretches B–O"}, {"frequency_cm-1": 1084, "symmetry": "Au", "allowed_in": "infrared", "gruneisen_parameter": 0.99, "slope_cm-1_per_GPa": 4.5, "kinetic_energy_and_motion": "B 74%, O 26%; stretches B–O"}, {"frequency_cm-1": 1099, "symmetry": "Ag", "allowed_in": "Raman", "gruneisen_parameter": 1.02, "slope_cm-1_per_GPa": 4.7, "kinetic_energy_and_motion": "B 72%, O 28%; stretches B–O"}, {"frequency_cm-1": 1099, "symmetry": "Au", "allowed_in": "infrared", "gruneisen_parameter": 1.07, "slope_cm-1_per_GPa": 5.0, "kinetic_energy_and_motion": "B 59%, O 41%; stretches B–O"}, {"frequency_cm-1": 1116, "symmetry": "Bg", "allowed_in": "Raman", "gruneisen_parameter": 0.94, "slope_cm-1_per_GPa": 4.4, "kinetic_energy_and_motion": "B 63%, O 36%; stretches B–O"}, {"frequency_cm-1": 1121, "symmetry": "Bg", "allowed_in": "Raman", "gruneisen_parameter": 0.94, "slope_cm-1_per_GPa": 4.4, "kinetic_energy_and_motion": "B 72%, O 28%; stretches B–O"}, {"frequency_cm-1": 1121, "symmetry": "Bu", "allowed_in": "infrared", "gruneisen_parameter": 0.89, "slope_cm-1_per_GPa": 4.2, "kinetic_energy_and_motion": "B 75%, O 25%; stretches B–O"}, {"frequency_cm-1": 1130, "symmetry": "Bu", "allowed_in": "infrared", "gruneisen_parameter": 1.01, "slope_cm-1_per_GPa": 4.8, "kinetic_energy_and_motion": "B 71%, O 29%; stretches B–O"}, {"frequency_cm-1": 1153, "symmetry": "Au", "allowed_in": "infrared", "gruneisen_parameter": 1.03, "slope_cm-1_per_GPa": 5.0, "kinetic_energy_and_motion": "B 57%, O 43%; stretches B–O"}], "bulk_modulus_GPa": 237, "percent_change_of_axes_for_1_percent_of_volume": {"a": 0.39, "b": 0.27, "c": 0.33}}, "measured": ["Measured: bulk modulus 223 GPa (single crystal, synchrotron single-crystal X-ray diffraction in a diamond anvil cell)."], "ground_state": {"method": "r²SCAN", "program": "dft", "energy_above_hull_meV_per_atom": 0, "magnetic_order": "none"}, "notes_on_the_results": {"notes": ["A separate calculation of its harmonic spectrum, by frozen waves, found no imaginary mode at its own wavevectors."]}, "run_times": {"this_property": ["r²SCAN relaxation in a fixed cell, 7 runs (32 atoms, 144 k-points): from 22 s (3 steps) to 37 s (5 steps) on 16 vCPUs (AMD EPYC), summing to 3.5 min.", "r²SCAN DFPT Γ-point phonons with their ground state, 3 runs (32 atoms, 36 k-points): 66 to 81 s each on 16 vCPUs (AMD EPYC), summing to 3.6 min.", "Together these used 1.9 vCPU-hours."]}}